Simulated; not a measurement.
{"formula": "La2Ni2O5", "space_group": "P4_2/m", "property": "lattice thermal conductivity", "of": {"temperature_K": 600}, "method": {"name": "the phonons' Boltzmann equation with three-phonon, four-phonon and isotope scattering, and wave-like tunnelling between branches, on forces from r²SCAN+U", "program": "The DFT code, phono3py 4.13 and FourPhonon 1.3, with our own scripts for the force constants", "known_error": "In our test of r²SCAN near 300 K on 44 crystals that are bonded in three dimensions, it lay typically 13% above single crystals' measured values and 50% above polycrystals', and one in ten was off by a factor of 2."}, "notes": ["The crystal is taken as perfectly ordered, and any mixing of its elements on one kind of site, as in a solid solution, would usually lower the conductivity, and greatly if their masses differ widely.", "The conductivity is a mean over directions, for the perfect lattice as it is at 0 K, whether or not that survives to this temperature.", "The force constants were fitted to the forces in 78 randomly displaced supercells, with Born charges found by perturbation theory with r²SCAN+U.", "The strongest bonds set the cubic forces' share, which says little of a loosely held atom.", "The carriers' medians are weighted by the heat that each mode carries, and that of the free path needn't be the product of the other two. These medians follow whichever modes still carry the heat, so more scattering can raise them.", "Branches are counted from the lowest at each wavevector.", "The phonons' mesh has 441 wavevectors, and a listed mode's share of the heat is that of all its equivalent wavevectors together. The modes nearest Γ also stand for the longer waves that the mesh misses, so their shares, and those of the lowest frequencies, depend on the mesh.", "Tunnelling between branches is in the conductivity, and is left out of the shares of the heat and of the medians.", "Wavevectors q are in the reciprocal axes of the conventional cell.", "The remaining notes are on the crystal's structure and ground state.", "In a compound of low-spin Fe, Co or Ni without moments, the gap in r²SCAN+U can be too wide as well as too narrow."], "caution": "The crystal's structure or ground state is in some doubt; see the notes after the results.", "structure": {"cell": {"a": 6.631, "c": 5.386}, "sites": [["La", "4j", 0.1089, 0.27, 0], ["Ni", "4j", 0.4124, 0.6734, 0], ["O", "2e", 0, 0, 0.25], ["O", "8k", 0.2233, 0.5879, 0.2443]], "relaxed_in": "r²SCAN+U (U = 2.4 eV on Ni)", "starting_structure": "a guess, made by putting other elements into another crystal's structure, and relaxing or resizing it with learned potentials"}, "values": {"conductivity_W_per_m_K": 5.0, "conductivity_by_axis_W_per_m_K": {"a": 4.1, "b": 4.1, "c": 6.6}, "isotopically_pure_conductivity_W_per_m_K": 5.0, "conductivity_in_100_nm_grains_W_per_m_K": 3.6, "conductivity_by_axis_within_one_100_nm_grain_W_per_m_K": {"a": 2.9, "b": 2.9, "c": 5.0}, "frequency_below_which_heat_is_carried_in_100_nm_grains_cm-1": {"50%": 81, "90%": 329}, "percent_of_heat_by_the_lowest_three_branches_in_100_nm_grains": 54, "lattice_thermal_diffusivity_mm2_per_s": 1.7, "isochoric_heat_capacity_MJ_per_m3_K": 2.96, "heat_carriers": {"median_free_path_nm": 27, "median_speed_km_per_s": 3.0, "median_lifetime_ps": 8.4, "percent_of_heat_capacity_that_carries_half_the_heat": 0.71}, "frequency_below_which_heat_is_carried_cm-1": {"50%": 60, "90%": 251}, "percent_of_heat_by_frequency_cm-1": {"0 to 50": 38, "50 to 100": 31, "100 to 150": 8, "150 to 200": 6, "200 to 250": 6, "250 to 300": 3, "300 to 350": 1, "350 to 400": 2, "over 400": 5}, "percent_of_heat_by_branch": {"1": 17, "2": 27, "3": 23, "4": 2, "5": 2, "6": 1, "7 to 54": 28}, "modes_that_carry_the_most_heat": [{"branch": 3, "at": "q = (0, 0, 1/9)", "equivalent_wavevectors": 2, "frequency_cm-1": 47, "speed_km_per_s": 6.5, "lifetime_ps": 40, "percent_of_heat": 5.3}, {"branch": 3, "at": "q = (1/7, 0, 0)", "equivalent_wavevectors": 4, "frequency_cm-1": 42, "speed_km_per_s": 5.8, "lifetime_ps": 22, "percent_of_heat": 4.8}, {"branch": 2, "at": "q = (1/7, 0, 1/9)", "equivalent_wavevectors": 8, "frequency_cm-1": 37, "speed_km_per_s": 3.6, "lifetime_ps": 32, "percent_of_heat": 4.7}, {"branch": 2, "at": "q = (1/7, 0, 0)", "equivalent_wavevectors": 4, "frequency_cm-1": 23, "speed_km_per_s": 3.8, "lifetime_ps": 47, "percent_of_heat": 4.5}, {"branch": 3, "at": "q = (1/7, 0, 1/9)", "equivalent_wavevectors": 8, "frequency_cm-1": 56, "speed_km_per_s": 5.4, "lifetime_ps": 12, "percent_of_heat": 3.9}, {"branch": 2, "at": "q = (1/7, 1/7, 1/9)", "equivalent_wavevectors": 8, "frequency_cm-1": 44, "speed_km_per_s": 3.5, "lifetime_ps": 26, "percent_of_heat": 3.1}, {"branch": 1, "at": "q = (1/7, 0, 1/9)", "equivalent_wavevectors": 8, "frequency_cm-1": 29, "speed_km_per_s": 3.3, "lifetime_ps": 22, "percent_of_heat": 2.7}, {"branch": 3, "at": "q = (1/7, 1/7, 0)", "equivalent_wavevectors": 4, "frequency_cm-1": 60, "speed_km_per_s": 5.6, "lifetime_ps": 13, "percent_of_heat": 2.3}], "heat_capacity_weighted_anharmonic_linewidth_percent_of_frequency": 2.2, "cubic_forces_at_classical_thermal_displacements_percent_of_harmonic": 21, "four_phonon_percent_of_heat_carrying_phonons_scattering": 7, "tunnelling_percent_of_conductivity": 9}, "ground_state": {"method": "r²SCAN+U", "program": "dft", "energy_above_hull_meV_per_atom": 148, "magnetic_order": "none"}, "notes_on_the_results": {"notes": ["The conductivity would be 7% higher without four-phonon scattering, and unchanged in the relaxation-time approximation.", "Our own correction for the longest sound waves, which phono3py's mesh samples poorly, gives 13% of the conductivity.", "The grains' walls are taken to scatter every phonon. The conductivity in grains includes 0.47 W/(m K) of tunnelling, which was calculated again with the walls' scattering added to the modes' widths. The values by axis within one grain include tunnelling.", "Tunnelling isn't calculated again for the mean values without four-phonon scattering and with one isotope of each element, but is held at 0.46 W/(m K).", "By the fitted force constants, the lowest optical mode at Γ is 102 cm⁻¹, moving the atoms mostly perpendicular to c, with 85% of its kinetic energy on La; and the lowest mode of the waves that double the cell, at X, is 64 cm⁻¹, moving the atoms mostly along c, with 87% of its kinetic energy on La. A mode can be low because its atoms are heavy, so these shares needn't show which atom is held most loosely.", "A separate calculation of its harmonic spectrum, by frozen waves, found no imaginary mode at its own wavevectors.", "The remaining notes are on the crystal's structure and ground state.", "Another structure of this formula, one from the Materials Project in space group Ima2, lies 72 meV per atom below the crystal.", "Another structure of this formula, one from the Materials Project in space group C2/c, lies 56 meV per atom below the crystal."]}, "run_times": {"this_property": ["Drawing of randomly displaced supercells: 2 s on 4 vCPUs (AMD EPYC).", "r²SCAN+U single point, 82 runs: from 6 s (54 atoms, 2×2×2 k-mesh) to 51 s (90 atoms, 18 k-points) on 16 vCPUs, summing to 22 min.", "r²SCAN+U DFPT permittivity and Born charges with their ground state (18 atoms, 72 k-points, further k-points of its own for the field's response): 21 s on 16 vCPUs (AMD EPYC).", "phono3py and FourPhonon, phonon Boltzmann transport with three-phonon scattering and randomly sampled four-phonon processes, after a fit of force constants to given forces (18 atoms, 441 three-phonon q-points): 4.7 min on 16 vCPUs (Intel Xeon).", "Together these used 7.3 vCPU-hours."]}}